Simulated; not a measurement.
{"formula": "NaZnCrCl6", "space_group": "P-31c", "property": "altermagnetism and spin splitting", "method": {"name": "r²SCAN+U (U = 1 eV on Cr)", "program": "dft", "known_error": "Its classing of a given order agreed with a second analysis for all 137 antiferromagnets in our tests, so it is as sure as the calculated order and structure."}, "notes": ["These values belong to the calculated collinear order, which may well not be the real one, and another order would have others.", "The remaining notes are on the crystal's structure and ground state.", "In our tests on five chlorides and bromides, the gap in r²SCAN with a U was up to 1.5 eV too narrow.", "r²SCAN+U can choose the wrong magnetic order, or give one to a crystal that really has none."], "caution": "The crystal's structure or ground state is in some doubt; see the notes after the results.", "values": {"is_altermagnet": false, "largest_spin_moment_within_a_sphere_μB": 2.74}, "structure": {"cell": {"a": 6.216, "c": 12.223}, "sites": [["Na", "2b", 0, 0, 0], ["Zn", "2c", "1/3", "2/3", 0.25], ["Cr", "2d", "2/3", "1/3", 0.25], ["Cl", "12i", 0.0114, 0.3676, 0.639]], "relaxed_in": "r²SCAN+U (U = 1 eV on Cr)", "starting_structure": "a calculated one from the Alexandria database"}, "ground_state": {"method": "r²SCAN+U", "program": "dft", "energy_above_hull_meV_per_atom": 21, "magnetic_order": "antiferromagnetic", "kind_of_order_is_decided_in_this_method": false}, "notes_on_the_results": {"notes": ["In the calculated order, spins are opposed in 2/3 of the Cr–Cr pairs at 6.22 Å and in 1/3 at 7.09 Å. The real crystal's pattern can be another.", "It isn't an altermagnet, since a translation takes one spin's atoms to the other's, which makes the two spins' bands the same at every k-point. None of the orders that were searched is one.", "The remaining notes are on the crystal's structure and ground state.", "The magnetic order is undecided, since the lowest states are too close to rank with confidence."]}}